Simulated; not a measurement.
{"material": "amorphous Ta₅₁Hf₄₉ oxide", "family": "optical oxide films and glasses", "design": {"base": "Ta", "second": "Hf", "second_percent": 49, "third": null, "third_percent": 0, "fourth": null, "fourth_percent": 0}, "nominal_atomic_percent": {"Hf": 15.05, "O": 69.28, "Ta": 15.67}, "method": "The learned potential PET-MAD-S 1.6 cooled 6 melts of about 102 atoms (starting temperature 4300 to 4500 K) at 95 to 99 K/ps, with its pressure corrected to DFT's, to 45% of their starting temperature, and then to 300 K in a few ps. r²SCAN+rVV10 then relaxed each glass's atoms and volume at 0 K. Springs kept the hot anions from pairing. So fast a quench leaves more disorder than a real glass has, and the composition may really crystallise or unmix. VASP then calculated the cells in r²SCAN+rVV10 at one k-point, without spin. A cell counts as relaxed if no force is over 0.15 eV/Å. A learned potential proposes how the ions follow a strain or a field, and directions in which it slides are pinned. That can leave one cell's modulus a fifth too high. The moduli are Voigt's averages, an upper bound. Neighbours are counted within 1.32 times the cation's usual distance to its three nearest anions, and their means are over the cations. The mean bond length averages each kind of bond's median. The formation energy is from the elements' crystals and molecules, whose runs had their own cutoff and k-meshes, with no correction. The electrons' responses are plain r²SCAN's. The spectrum is of independent electrons on a finer mesh, with the empty bands raised by HSE06's shift. Tauc's line is fitted where α is 30,000 to 200,000 per cm, and no gap is given where it ends well below the cells' lowest transitions. The index is at 633 nm, from ε∞ in a finite field, with that spectrum's dispersion.", "check_against_measurements": {"summary": "Against measurements on dense films and bulk glasses of oxides and oxynitrides, this method's mean error, and its root-mean-square error in a change, were: density 1% low and 5% (45 cases); Young's modulus 18% low and 21% (29 cases); index 1% high and 3% (34 cases); dielectric constant κ 3% low and 37% (76 cases); Tauc gap 13% low and 23% (31 cases, and 1 with no value). Over amorphous materials of all sorts, they were 1% high and 2% for 50 bond lengths, and 1% high and 13% for 53 coordination numbers. No formation energy or thermal conductivity was compared.", "properties": {"density": {"bar": "met", "least_change_taken_as_resolved": "12%"}, "Young's modulus": {"bar": "missed, with an error in a change of 21% (23% among films), against a bar of 11% and 64% for predicting no change", "least_change_taken_as_resolved": "26%"}, "refractive index": {"bar": "missed, with an error in a change of 4.1% among films, against a bar of 3.5% and 19% for predicting no change", "least_change_taken_as_resolved": "7%"}, "dielectric constant κ": {"bar": "missed, with an error in a change of 37% (45% among films), against a bar of 15% and 90% for predicting no change", "least_change_taken_as_resolved": "57%"}, "Tauc gap": {"bar": "missed, with an error in a change of 23%, against a bar of 9% and 39% for predicting no change", "least_change_taken_as_resolved": "26%"}, "mean bond length": {"bar": "missed, with an error in a change of 2.7% among films, against a bar of 2% and 22% for predicting no change", "least_change_taken_as_resolved": "4%"}, "mean coordination number": {"bar": "missed, with an error in a change of 13% (15% among films), against a bar of 10% and 69% for predicting no change", "least_change_taken_as_resolved": "17%"}}}, "density_g_per_cm3": {"mean": 8.535, "standard_error": 0.096, "cells": 6}, "youngs_modulus_gpa": {"mean": 115.738, "standard_error": 2.963, "cells": 6}, "refractive_index": {"mean": 2.121, "standard_error": 0.014, "cells": 4}, "static_dielectric_constant": {"mean": 19.607, "standard_error": 0.981, "cells": 4}, "tauc_gap_ev": {"mean": 4.746, "standard_error": 0.046, "cells": 4}, "mean_coordination": {"mean": 6.106, "standard_error": 0.08, "cells": 6}, "mean_bond_length_angstrom": {"mean": 2.043, "standard_error": 0.006, "cells": 6}, "formation_energy_ev_per_atom": {"mean": -3.34, "standard_error": 0.006, "cells": 6}, "reuss_lower_bound_on_youngs_modulus_gpa": 99.529, "neighbours": {"Hf": {"O": {"number": 6.348, "median_distance_angstrom": 2.101}}, "O": {"Hf": {"number": 1.377, "median_distance_angstrom": 2.101}, "Ta": {"number": 1.33, "median_distance_angstrom": 1.984}}, "Ta": {"O": {"number": 5.875, "median_distance_angstrom": 1.984}}}, "spectrum": {"note": "Near and below the gap it includes the defect states that so fast a quench leaves.", "photon_energy_ev": [3.7, 4.2, 4.7, 5.2, 5.7, 6.2, 6.7, 7.2, 7.7], "epsilon_2": [0.0, 0.0, 0.02, 0.381, 1.502, 3.03, 4.413, 5.039, 5.192]}, "notes_on_the_results": {"remarks": ["HSE06's highest filled and lowest empty levels at Γ, which may be a defect's, lie 4.68, 4.62, 4.86, 4.67 eV apart in the cells. It puts the six levels on each side of the gap 1.08 eV further apart, on average, than r²SCAN does.", "Tauc's line is fitted to the cells' mean r²SCAN spectrum of independent electrons, raised by that much, where α is 30,000 to 200,000 cm⁻¹. α first reaches 10,000 cm⁻¹ at 4.95 eV and 100,000 cm⁻¹ at 5.50 eV.", "The cells' own indices are 2.119, 2.138, 2.082, 2.143, and those cells' mean density is 8.615 g/cm³."]}, "run_times": ["melt and quench on the learned potential PET-MAD-S 1.6 (with VASP's single points, to correct its pressure), 4 runs (101 atoms): 5,577 to 7,570 s each on 4 vCPUs (AMD EPYC, Intel Xeon).", "r²SCAN+rVV10 relaxation in VASP, 6 runs (101 to 104 atoms): 450 to 1,852 s each on 16 vCPUs (AMD EPYC, Intel Xeon).", "r²SCAN response to a field in VASP, 4 runs (101 to 104 atoms): 1,215 to 2,492 s each on 16 vCPUs (AMD EPYC, Intel Xeon).", "r²SCAN+rVV10 force constants in VASP, 4 runs (101 to 104 atoms): 566 to 776 s each on 16 vCPUs (AMD EPYC).", "r²SCAN+rVV10 elastic constants in VASP, 6 runs (101 to 104 atoms): 996 to 1,447 s each on 16 vCPUs (AMD EPYC, Intel Xeon).", "HSE06 levels in VASP, 4 runs (101 to 104 atoms): 180 to 240 s each on 16 vCPUs (Intel Xeon).", "r²SCAN optical spectrum in VASP, 4 runs (101 to 104 atoms): 741 to 923 s each on 16 vCPUs (AMD EPYC, Intel Xeon).", "melt and quench on the learned potential PET-MAD-S 1.6, 2 runs (104 atoms): 3,476 to 3,808 s each on 4 vCPUs (Intel Xeon)."]}